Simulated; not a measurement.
{"formula": "CuMg14ZnO16", "space_group": "Pmmm", "property": "magnetic ground state among collinear orders", "method": {"name": "r²SCAN+U (U = 3 eV on Cu)", "program": "dft", "known_error": "It can choose the wrong order, or give one to a crystal that really has none, and on three antiferromagnets of divalent Cu in our tests, r²SCAN with a U made the strongest coupling 1.3 to 1.9 times the measured one. Its competing phases and elements may have used any of our builds. Put on one zero, their energies agreed within 0.13 meV per atom in nine of ten, but about one magnetic run in fifty ended in another state."}, "notes": ["The moments are spins alone, and a site's is that within a sphere whose radius is about 0.4 of its atom's shortest bond.", "A label such as O5 counts that element's sites, in the structure's order.", "In our tests on ten oxides and oxychlorides of divalent Cu, the gap in r²SCAN with a U missed measured ones by 0.4 eV on average, and was from 1.0 too narrow to 0.4 too wide.", "With a U, an order of the d orbitals can distort a crystal far more than it really does."], "caution": "Some of these results are doubtful; see the notes after them.", "values": {"magnetic_order": "antiferromagnetic", "kind_of_order_is_decided_in_this_method": true, "net_moment_μB_per_formula_unit": 0.0, "site_moments_μB": {"Cu": [0.69, -0.69], "O5": [0.07, -0.07]}, "list_of_orders": [{"order": "the ground state's order (spins opposed in all of the Cu–Cu pairs at 4.21 Å, none at 8.35 Å and all at 8.49 Å)", "energy_meV_per_magnetic_atom": -14.4}, {"order": "spins opposed in all of the Cu–Cu pairs at 4.21 Å, none at 8.35 Å and none at 8.49 Å", "energy_meV_per_magnetic_atom": -14.4}, {"order": "spins opposed in all of the Cu–Cu pairs at 4.21 Å, all at 8.35 Å and none at 8.49 Å", "energy_meV_per_magnetic_atom": -14.3}, {"order": "spins opposed in all of the Cu–Cu pairs at 4.21 Å, all at 8.35 Å and all at 8.49 Å", "energy_meV_per_magnetic_atom": -14.3}, {"order": "parallel spins", "energy_meV_per_magnetic_atom": 0}]}, "structure": {"cell": {"a": 4.206, "b": 8.353, "c": 8.501}, "sites": [["Cu", "1a", 0, 0, 0], ["Mg", "1c", 0, 0, 0.5], ["Mg", "1e", 0, 0.5, 0], ["Mg", "2o", 0.5, 0.2475, 0], ["Mg", "2p", 0.5, 0.25, 0.5], ["Mg", "2s", 0.5, 0, 0.2511], ["Mg", "2t", 0.5, 0.5, 0.2497], ["Mg", "4u", 0, 0.2479, 0.2511], ["Zn", "1g", 0, 0.5, 0.5], ["O", "1b", 0.5, 0, 0], ["O", "1d", 0.5, 0, 0.5], ["O", "1f", 0.5, 0.5, 0], ["O", "1h", 0.5, 0.5, 0.5], ["O", "2m", 0, 0.2435, 0], ["O", "2n", 0, 0.2503, 0.5], ["O", "2q", 0, 0, 0.2604], ["O", "2r", 0, 0.5, 0.2434], ["O", "4v", 0.5, 0.2502, 0.2495]], "relaxed_in": "r²SCAN+U (U = 3 eV on Cu)", "starting_structure": "a calculated one from the Alexandria database"}, "ground_state": {"method": "r²SCAN+U", "program": "dft", "energy_above_hull_meV_per_atom": 18}, "notes_on_the_results": {"notes": ["By their coarse meshes of k-points, the list's energies can be several meV off.", "The crystal's relaxation began in space group P4/mmm with 32 atoms in the primitive cell, and didn't keep that symmetry.", "Spins are opposed in all of the Cu–Cu pairs at 4.21 Å. The spins form alternating (101) layers, 3.8 Å apart. The pairs that O bridges at over 140° are Cu–O–Cu at 4.21 Å (180°), all opposed.", "This is the lowest state found from nine collinear starts. The list's distances and energies, per Cu, are from rougher runs with fewer k-points, on the structure relaxed from parallel spins. With the two compared states relaxed and with the full k-points, this state lies 16.3 meV per Cu below parallel spins. The list leaves out further states, from −0.2 up.", "The electrons with a U may settle in several states, and this is the lowest that a search found in this cell. The orbitals with a U have less symmetry than the starting structure, and the atoms were free to follow."]}}